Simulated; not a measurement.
{"formula": "SrAuGe", "space_group": "P-6m2", "property": "optical response and colour of a metal", "method": {"name": "r²SCAN", "program": "dft", "known_error": "In our tests on 21 metals, its reflectance near 633 nm missed the measured one by 4 percentage points in the median, but by 19 to 28 in copper, TiN and AuAl₂, and in an earlier test by 38 in VN."}, "notes": ["The spectrum is that of independent particles, without local fields or spin–orbit coupling. The free electrons' damping isn't calculated, but taken as 0.1 eV. The transitions between bands are smeared by 0.1 eV, and their lifetimes, which would smooth peaks and dips, are left out.", "A reflectance is a flat surface's at normal incidence, and the colour is that of its mirror reflection in daylight. They and ε are means over polarisations. The film is free-standing and has that mean ε, and the sunlight is AM1.5G. The sphere is far smaller than the wavelength, and a value for a range is a mean over photon energy. The dip is the lowest clear local minimum from 390 to 750 nm, and its place is only rough.", "r²SCAN puts the filled d bands of Au too high, so any transitions from them begin too low, in a true metal by some tenths of an eV.", "The lowest plasmon is taken as the first energy at which ε₁ rises through zero with an ε₂ under 2, or under 5 if that zero is sharp. The strongest peak of energy loss can lie far higher."], "caution": "The crystal's structure or ground state is in some doubt; see the notes after the results.", "structure": {"cell": {"a": 4.433, "c": 4.458}, "sites": [["Sr", "1a", 0, 0, 0], ["Au", "1d", "1/3", "2/3", 0.5], ["Ge", "1f", "2/3", "1/3", 0.5]], "relaxed_in": "r²SCAN", "starting_structure": "a calculated one, made by putting other elements into a structure from the Materials Project or the Crystallography Open Database and relaxing it with the learned potential PET-OMat"}, "values": {"unscreened_plasma_energy_of_free_electrons_eV": 4.72, "least_unscreened_plasma_energy_over_polarisations_eV": 3.71, "polarisation_of_plasmon_and_onset": "across c", "lowest_plasmon_eV": 3.16, "interband_onset_eV": null, "width_of_clear_window_above_plasmon_eV": 0.0, "reflectance_percent": {"450 nm": 53, "550 nm": 50, "633 nm": 51, "650 nm": 51}, "permittivity_at_633_nm": {"ε1": -6.2, "ε2": 11}, "dip_in_reflectance": {"wavelength_nm": 580, "reflectance_percent": 46}, "interband_ε2": {"0.5 eV": 3.0, "0.75 eV": 1.8, "1 eV": 3.4, "1.25 eV": 16, "1.5 eV": 22, "2 eV": 10, "3 eV": 3.0, "5 eV": 6.3}, "plasmonic_quality_−ε1/ε2_at_633_nm": 0.55, "colour_CIELAB": {"L*": 76, "a*": -4, "b*": -2, "C*": 4}, "sunlight_absorbed_by_an_opaque_piece_percent": 48, "daylight_through_a_10_nm_film_percent": 37, "width_of_hyperbolic_range_eV": 0.26, "absorption_of_a_small_sphere_in_water_um2_per_um3": {"400 to 700 nm": 28, "700 to 1350 nm": 10}, "mean_interband_ε2_from_800_to_2500_nm": 9.2}, "ground_state": {"method": "r²SCAN", "program": "dft", "energy_above_hull_meV_per_atom": 5, "magnetic_order": "none"}, "notes_on_the_results": {"notes": ["The free electrons' plasma energy is 4.72 eV (5.2 across c and 3.7 along c). The plasmon is given for light polarised across c, where the crystal conducts best. That polarisation's ε₁ first rises through zero at 0.98 eV, but with an ε₂ of 7.1 that is too damped to count as a plasmon. The lowest zero that is sharp, or has little loss, is the plasmon at 3.16 eV. By axis, the lowest plasmons are: 3.16 eV (a zero at 0.98 eV is too damped) across c and 1.33 eV along c.", "Up to 8 eV, the mean ε₂ of the transitions between bands has local peaks of 23 at 1.5 eV and 8.6 at 3.8 eV. For light polarised across c, the ε₂ of the transitions between bands is already over 1 at 0.3 eV, the lowest energy that is looked at, so no onset is given. It is over 1 at the plasmon, so no clear window, in which it would stay under 1, opens there.", "At 633 nm, by axis, ε is −12 + 16i across c and 5.1 + 1.9i along c. Depending on the polarisation, it reflects 68% across c and 17% along c, a contrast of 51 points.", "Between 0.5 and 5 eV, a small sphere of it in water absorbs with its most prominent peak at 2.96 eV, where its cross-section for each volume is 81 μm² per μm³ and ε is −3.0 + 2.7i for the polarisation that absorbs most. The sphere's plasmon needs ε₁ near −3.5 and a small ε₂.", "From 2.73 eV to 2.99 eV the crystal is hyperbolic: ε₁ is negative for one polarisation and positive for another, and in both larger in size than ε₂. The loss matters least at 2.94 eV, where ε is −3.3 + 2.8i across c and 4.8 + 4.1i along c. Its lower end is set by the positive ε₁, and just beyond it ε is 4.4 + 4.4i along c. Its upper end is set by the negative ε₁, and just beyond it ε is −2.4 + 2.5i across c.", "The remaining notes are on the crystal's structure and ground state.", "The crystal lies 5 meV per atom above another structure of this formula, one from our own calculations in space group Imm2."]}, "run_times": {"this_property": ["r²SCAN single point with independent-particle optics (3 atoms, 10×10×10 k-mesh, 27 empty bands, k·p interpolation between the k-points): 8.4 min on 4 vCPUs (AMD EPYC)."]}}